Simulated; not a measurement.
{"formula": "Na2CeCrSe4", "space_group": "P2/m", "property": "magnetic ground state among collinear orders", "method": {"name": "r²SCAN", "program": "dft", "known_error": "On compounds of Ce, Yb and the actinides in our tests, it told rightly whether a magnet has a net moment or is an antiferromagnet in 29 of 41, and gave moments to 30 of 43 that have no magnetic order. Its competing phases and elements may have used any of our builds. Put on one zero, their energies agreed within 0.13 meV per atom in nine of ten, but about one magnetic run in fifty ended in another state."}, "notes": ["The moments are spins alone, and a site's is that within a sphere whose radius is about 0.4 of its atom's shortest bond.", "A label such as Se1 counts that element's sites, in the structure's order.", "The polarisation is averaged over about 0.1 eV.", "r²SCAN leaves the 4f electron of trivalent Ce at the Fermi level, which can make an insulator a metal. A partly filled 4f shell has several states in r²SCAN, and a calculation can end in one that is up to 0.1 eV per atom above the lowest.", "Without a U, r²SCAN can turn an insulating sulfide or selenide with moments into a metal, as r²SCAN did GaV₄S₈ in our tests, though most such metals had no gap in HSE06 either.", "r²SCAN can give a metal moments that are too large, or that the real one lacks, and can choose the wrong order.", "The moment on Ce is the spin alone, without the orbital moment, which opposes the spin and is usually larger."], "caution": "Some of these results are doubtful; see the notes after them.", "values": {"magnetic_order": "ferromagnetic", "kind_of_order_is_decided_in_this_method": true, "net_moment_μB_per_formula_unit": 4.0, "magnetisation_T": 0.24, "site_moments_μB": {"Ce": 0.89, "Cr": 3.19, "Se1": -0.05, "Se2": -0.1}, "spin_polarisation_at_fermi_level_percent": 100, "whole_band_gap_of_the_insulating_spin_eV": 2.24, "list_of_orders": [{"order": "parallel spins", "energy_meV_per_magnetic_atom": 0}, {"order": "spins opposed in none of the Cr–Cr pairs at 4.06 Å, none at 6.95 Å and all at 7.30 Å", "energy_meV_per_magnetic_atom": 4.1}, {"order": "spins opposed in none of the Cr–Cr pairs at 4.06 Å, all at 6.95 Å and all at 7.30 Å", "energy_meV_per_magnetic_atom": 11.1}, {"order": "parallel spins with another filling of the orbitals", "energy_meV_per_magnetic_atom": 11.8}, {"order": "spins opposed in all of the Cr–Cr pairs at 4.06 Å, all at 6.95 Å and all at 7.30 Å", "energy_meV_per_magnetic_atom": 21}]}, "structure": {"cell": {"a": 6.955, "b": 4.062, "c": 7.304, "beta": 108.76}, "sites": [["Na", "1a", 0, 0, 0], ["Na", "1e", 0.5, 0.5, 0], ["Ce", "1f", 0, 0.5, 0.5], ["Cr", "1g", 0.5, 0, 0.5], ["Se", "2m", 0.2721, 0, 0.7291], ["Se", "2n", 0.2888, 0.5, 0.2867]], "relaxed_in": "r²SCAN", "starting_structure": "a calculated one from the Alexandria database"}, "ground_state": {"method": "r²SCAN", "program": "dft", "energy_above_hull_meV_per_atom": 88}, "notes_on_the_results": {"notes": ["By their coarse meshes of k-points, the list's energies can be several meV off.", "This is the lowest state found from ten collinear starts. The list's distances and energies, per Ce or Cr atom, are from rougher runs with fewer k-points, on the structure relaxed from parallel spins. With the full k-points, and relaxed only where that promised a gain, the best other state lies 4.0 meV per Ce or Cr atom higher. The list leaves out further states, from +14.8 up.", "It is a half-metal, with its gap in the minority spin.", "The search for the ground state has two passes, and its times and messages cover both. That descent is used where it ends clearly lower. The competing phases had no such descent, so a magnetic one may have a lower state too, which would raise the crystal against it. Other runs, those with parallel spins too, may have ended in higher fillings of the orbitals with no warning, so the differences between the magnetic orders can be off either way.", "The filling of the orbitals can lower the symmetry, and so split sites and k-points that would be equivalent. The space group, polarity and names of k-points here are those of the structure with any slight distortion averaged out."]}}